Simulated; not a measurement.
{"formula": "CsRbCa2As2", "space_group": "P4mm", "property": "electric field gradients and quadrupole couplings", "method": {"name": "r²SCAN+rVV10", "program": "dft", "known_error": "In our tests on 74 crystals, 83 quadrupole couplings of various elements lay typically 10% from the measured ones, and within 25% four times in five, though small ones can be far off."}, "notes": ["The gradients are for atoms at rest. Vzz is the tensor's principal value of largest size. A coupling is the size of eQVzz/h, for the isotope's tabulated quadrupole moment Q (Stone, IAEA, INDC(NDS)-0833, 2021). A site's number counts its element's sites in the structure's order.", "The remaining notes are on the crystal's structure and ground state.", "The gap in r²SCAN+rVV10 is typically 20 to 30% too narrow, by our tests."], "structure": {"cell": {"a": 5.133, "c": 8.06}, "sites": [["Cs", "1a", 0, 0, 0], ["Rb", "1b", 0.5, 0.5, 0.2537], ["Ca", "2c", 0.5, 0, 0.6255], ["As", "1a", 0, 0, 0.4443], ["As", "1b", 0.5, 0.5, 0.8082]], "relaxed_in": "r²SCAN+rVV10", "starting_structure": "a calculated one from the Open Quantum Materials Database"}, "values": {"sites": {"Cs": {"Vzz_1e21_V_per_m2": -2.58, "asymmetry": 0.0, "isotope": "133Cs", "quadrupole_coupling_size_MHz": 0.214, "highest_NQR_line_MHz": 0.046}, "Rb": {"Vzz_1e21_V_per_m2": -1.66, "asymmetry": 0.0, "isotope": "87Rb", "quadrupole_coupling_size_MHz": 5.36, "highest_NQR_line_MHz": 2.68}, "Ca": {"Vzz_1e21_V_per_m2": 2.22, "asymmetry": 0.06, "isotope": "43Ca", "quadrupole_coupling_size_MHz": 2.19, "highest_NQR_line_MHz": 0.469}, "As1": {"Vzz_1e21_V_per_m2": 1.79, "asymmetry": 0.0, "Vzz_axis": "along c", "isotope": "75As", "quadrupole_coupling_size_MHz": 13.5, "highest_NQR_line_MHz": 6.74}, "As2": {"Vzz_1e21_V_per_m2": 3.88, "asymmetry": 0.0, "Vzz_axis": "along c", "isotope": "75As", "quadrupole_coupling_size_MHz": 29.2, "highest_NQR_line_MHz": 14.6}}}, "ground_state": {"method": "r²SCAN+rVV10", "program": "dft", "energy_above_hull_meV_per_atom": 4, "magnetic_order": "none"}, "notes_on_the_results": {"notes": ["By Löwdin's projections, As1's p orbital along the axis of Vzz holds 1.41 electrons, and the two across it 1.48 each on average; As2's p orbital along the axis of Vzz holds 1.44 electrons, and the two across it 1.43 each on average. These counts move charge from anions to cations, so they compare only between sites with like neighbours, and to about 0.03 electron. In our tests an imbalance of under 0.2 electron followed the gradient poorly."]}, "run_times": {"this_property": ["r²SCAN+rVV10 single point with electric field gradients (6 atoms, 192 k-points): 28 s on 4 vCPUs (Intel Xeon).", "r²SCAN+rVV10 single point (6 atoms, 192 k-points): 33 s on 4 vCPUs (Intel Xeon).", "Together these used 4.1 vCPU-minutes."]}}